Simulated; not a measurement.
{"formula": "MgCdGe2As4", "space_group": "I-4", "property": "infrared spectrum", "method": {"name": "r²SCAN+rVV10, from the harmonic vibrations at Γ and the Born charges, with the response to a field in r²SCAN", "program": "dft", "known_error": "In our tests of r²SCAN on 200 measured infrared and Raman lines of 41 crystals, half of the frequencies were within 1.6% and nine in ten within 7%, soft ones worst, but no intensity was compared with a measurement."}, "notes": ["By symmetry, the optical modes are 3A, seen in Raman spectra alone; and 6B + 6E, seen in both Raman and infrared spectra.", "Only a few kinds of bond are examined in naming a mode's motion, so it may also stretch others.", "The lines are at their harmonic, transverse frequencies. Stability away from Γ wasn't calculated. Intensities are areas, averaged over directions and for a mole of the formula as it's written. A relative one has the largest as 100, and is null where symmetry forbids the line. Brackets give the direction of the field that is absorbed. Only the main shares of the kinetic energy are given."], "caution": "The crystal's structure or ground state is in some doubt; see the notes after the results.", "values": {"infrared_active_lines": 12, "strongest_line_cm-1": 299, "its_intensity_km_per_mol": 706, "total_intensity_km_per_mol": 1555, "highest_polar_longitudinal_frequency_cm-1": 314, "lines": [{"frequency_cm-1": 57, "symmetry": "E (⊥ c)", "relative_intensity": 0, "raman_active": true, "kinetic_energy": "As 47%, Cd 35%"}, {"frequency_cm-1": 72, "symmetry": "B (∥ c)", "relative_intensity": 0, "raman_active": true, "kinetic_energy": "Cd 55%, As 23%, Ge 22%"}, {"frequency_cm-1": 103, "symmetry": "E (⊥ c)", "relative_intensity": 0, "raman_active": true, "kinetic_energy": "As 51%, Ge 38%"}, {"frequency_cm-1": 111, "symmetry": "B (∥ c)", "relative_intensity": 0, "raman_active": true, "kinetic_energy": "As 49%, Ge 25%, Mg 25%"}, {"frequency_cm-1": 174, "symmetry": "E (⊥ c)", "relative_intensity": 16, "raman_active": true, "kinetic_energy": "As 43%, Cd 38%, Ge 15%"}, {"frequency_cm-1": 179, "symmetry": "A", "relative_intensity": null, "raman_active": true, "kinetic_energy": "As 100%"}, {"frequency_cm-1": 191, "symmetry": "A", "relative_intensity": null, "raman_active": true, "kinetic_energy": "As 100%"}, {"frequency_cm-1": 195, "symmetry": "B (∥ c)", "relative_intensity": 12, "raman_active": true, "kinetic_energy": "As 56%, Cd 25%, Ge 19%"}, {"frequency_cm-1": 206, "symmetry": "A", "relative_intensity": null, "raman_active": true, "kinetic_energy": "As 100%", "motion": "stretches Ge–As"}, {"frequency_cm-1": 249, "symmetry": "B (∥ c)", "relative_intensity": 9, "raman_active": true, "kinetic_energy": "Ge 64%, As 31%", "motion": "stretches Ge–As"}, {"frequency_cm-1": 250, "symmetry": "E (⊥ c)", "relative_intensity": 10, "raman_active": true, "kinetic_energy": "Ge 56%, As 33%", "motion": "stretches Ge–As"}, {"frequency_cm-1": 265, "symmetry": "E (⊥ c)", "relative_intensity": 32, "raman_active": true, "kinetic_energy": "Ge 50%, As 47%", "motion": "stretches Ge–As"}, {"frequency_cm-1": 266, "symmetry": "B (∥ c)", "relative_intensity": 16, "raman_active": true, "kinetic_energy": "As 55%, Ge 44%", "motion": "stretches Ge–As"}, {"frequency_cm-1": 290, "symmetry": "B (∥ c)", "relative_intensity": 23, "raman_active": true, "kinetic_energy": "Mg 65%, As 34%", "motion": "stretches Mg–As"}, {"frequency_cm-1": 299, "symmetry": "E (⊥ c)", "relative_intensity": 100, "raman_active": true, "kinetic_energy": "Mg 67%, As 27%", "motion": "stretches Mg–As"}]}, "structure": {"cell": {"a": 5.949, "c": 11.142}, "sites": [["Mg", "2a", 0, 0, 0], ["Cd", "2c", 0, 0.5, 0.25], ["Ge", "2b", 0, 0, 0.5], ["Ge", "2d", 0, 0.5, 0.75], ["As", "8g", 0.2232, 0.2532, 0.6232]], "relaxed_in": "r²SCAN+rVV10", "starting_structure": "a calculated one from the Open Quantum Materials Database"}, "ground_state": {"method": "r²SCAN+rVV10", "program": "dft", "energy_above_hull_meV_per_atom": 6, "magnetic_order": "none"}, "notes_on_the_results": {"notes": ["The Born charges, as means over directions and each element's atoms, are 1.88 for Mg, 2.08 for Cd, 2.06 for Ge and −2.02 for As.", "The remaining notes are on the crystal's structure and ground state.", "At its size, the gap in r²SCAN+rVV10 is typically 20 to 40% too narrow, by our tests, and can be under half the real one."]}, "run_times": {"this_property": ["r²SCAN+rVV10 finite-difference Γ-point phonons with their ground state (8 atoms, 200 k-points): 8.7 min on 4 vCPUs (Intel Xeon 6975P-C).", "r²SCAN DFPT permittivity and Born charges with their ground state (8 atoms, 200 k-points, further k-points of its own for the field's response): 5.0 min on 4 vCPUs (Intel Xeon 6975P-C).", "Together these used 55 vCPU-minutes."]}}